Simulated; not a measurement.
{"formula": "Hg4As2O7", "space_group": "Pnma", "property": "orbital make-up of the electronic states", "method": {"name": "r²SCAN, with Löwdin's projections of the states", "program": "our DFT code", "known_error": "In our tests on 61 crystals, our DFT code and VASP agreed within 0.05 eV on a centre and 1 point on a share nine times in ten, but another choice of orbitals often changes a share by 10 to 60% of itself, and typically moves a centre by 0.1 eV, or by 0.3 for an early metal's d and 0.7 for a metal's p."}, "notes": ["Our DFT code projects the states on free atoms' orbitals, made orthogonal by Löwdin's method, and our own script averages over energy, so counts and shares are approximate.", "A shell's centre is the mean energy of the middle 80% of its filled states, over all its element's atoms, and its marks are the means around their 10% and 90% points. Its count includes its share of the bonds, so a formally empty shell has one too.", "What a shell has below the lowest energy that is counted, as in the 2s bands of N, O and F, is left out, so its count can be short.", "Energies are from the valence-band top, and states are counted down to −12 eV, or −17 for Hg 5d and As 4s. A shell may have gaps between its marks, so its centre is a mean and needn't be a level. Weight in a distant band can pull a mark far out, and the centre too.", "The shares of the highest filled and the lowest empty state are means over any states that are degenerate with them. Those within 0.3 eV can differ, since a flatter band nearby can outweigh that state.", "These states are calculated without spin–orbit coupling, which would split Hg 5d.", "The remaining notes are on the crystal's structure and ground state.", "The gap in r²SCAN is typically 20 to 30% too narrow, by our tests."], "caution": "Some of these results are doubtful; see the notes after them.", "values": {"filled_shells": {"Hg 5d": {"electrons_per_atom": 9.9, "centre_eV": -5.45, "lower_mark_eV": -6.7, "upper_mark_eV": -4.0}, "As 4s": {"electrons_per_atom": 0.5, "centre_eV": -9.32, "lower_mark_eV": -10.4, "upper_mark_eV": -6.4}, "As 4p": {"electrons_per_atom": 1.2, "centre_eV": -5.38, "lower_mark_eV": -7.6, "upper_mark_eV": -2.8}, "O 2p": {"electrons_per_atom": 5.0, "centre_eV": -3.24, "lower_mark_eV": -7.0, "upper_mark_eV": -1.3}}, "shares_within_0.3_eV_of_the_valence_band_top_percent": {"O 2p": 39, "Hg 5d": 4, "As 4p": 1, "the rest": 56}, "shares_within_0.3_eV_of_the_conduction_band_bottom_percent": {"O 2p": 12, "As 4s": 11, "Hg 5d": 4, "As 4p": 2, "the rest": 71}, "shares_of_the_highest_filled_state_percent": {"O 2p": 38, "Hg 5d": 3, "the rest": 59}, "shares_of_the_lowest_empty_state_percent": {"As 4s": 11, "O 2p": 9, "Hg 5d": 4, "As 4p": 2, "the rest": 74}}, "structure": {"cell": {"a": 9.998, "b": 12.291, "c": 7.348}, "sites": [["Hg", "8d", 0.0087, 0.0969, 0.0593], ["Hg", "8d", 0.106, 0.0482, 0.5534], ["As", "4c", 0.241, 0.25, 0.7763], ["As", "4c", 0.3057, 0.25, 0.1833], ["O", "4c", 0.0874, 0.25, 0.8655], ["O", "4c", 0.3607, 0.25, 0.9503], ["O", "4c", 0.4583, 0.25, 0.287], ["O", "8d", 0.2262, 0.6361, 0.1558], ["O", "8d", 0.2303, 0.1311, 0.217]], "relaxed_in": "r²SCAN", "starting_structure": "a measured one from the Crystallography Open Database"}, "ground_state": {"method": "r²SCAN", "program": "our DFT code", "energy_above_hull_meV_per_atom": 9, "magnetic_order": "none"}, "notes_on_the_results": {"notes": ["The rest of the states lies in shells that aren't named, such as most elements' outer s, or in no orbital, as between the atoms. At the valence-band top and conduction-band bottom it is so large that the named shells are a poor description. Most metals' empty p shells aren't projected on, so their neighbours' counts and shares take in part of that weight."]}, "run_times": {"this_property": ["Our DFT code, r²SCAN single point with density of states (52 atoms, 36 k-points, 240-point k-mesh for the density of states): 3.9 min on 16 vCPUs (Intel Xeon)."]}}